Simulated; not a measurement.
{"material": "CuAu(101) on SiO₂(001) (α-cristobalite structure)", "family": "metal films on oxides and halides", "design": {"metal": "CuAu(101)", "substrate": "cristobalite-SiO2(001)"}, "interface": "CuAu(101) on SiO₂(001) (α-cristobalite structure)", "metal_structure": "L1₀", "model": "A clean film on a clean face, at 0 K. It is strained to a common cell with at least six of its atoms to a layer, and never to a smaller one or a multiple of that, even where the two lattices match, so it usually meets the face at many different sites. The work of adhesion is the work to part them, or twice the metal's surface energy if that is less. The contact angle follows from it by the Young–Dupré equation.", "method": "r²SCAN+rVV10 with PAW at 450 eV, in the DFT code. The learned potential PET-MAD searched for the face's reconstruction and the film's placing, and DFT relaxed the lowest that it found, with the ceramic's lower half held and the film's outer layers rigid. There is no dipole correction. The ceramic's surface energy is that of the lowest reconstruction that PET-MAD found in short searches of the face's smallest cell and of larger ones, by r²SCAN+rVV10, with its own PAW datasets and a smooth cutoff centred on 540 eV. It was relaxed on the slab's top, and the underside's share was taken off, so that the value is for a slab with it on both faces. A longer search might lower it. Each material's crystal, the ceramic's surface energy, the metal's and an insulator's band edges were calculated once beforehand, and aren't among this design's timed runs. The crystals and edges are from the DFT code, and a surface energy whose method isn't given above is from the DFT code.", "check_against_measurements": {"summary": "The work of adhesion was compared with published wetting, mostly read at second hand (Harding 1970, Ogino 1973, Li 1992, Gladkikh 2015, and others). Nearly all is of liquid drops, whose works were divided by 0.78, the median ratio of the liquids' measured tensions to the calculated surface energies. On 46 pairs, changes were 0.73 J/m² off, against 0.84 for predicting none, but changes of substrate alone were no better than predicting none, and Fe, Co and Ni on silica came out about 1 J/m² too low. So the least change is supported only for a change of metal. A single contact angle, fitted to all pairs, does better, at 0.60. Pairs that reacted in the laboratory were left out, though some are allowed here, such as Ti on MgO. The angle was not scored, and the height and the barrier are unchecked. Three pairs that were found later, on Y₂O₃ and BaTiO₃, were missed by 0.4 to 0.6 J/m², and leave those figures nearly as they are. Only 16 of the listed crystals were compared, so the rest are unchecked, as are films of Sb, Bi and compounds.", "properties": {"work of adhesion": {"bar": "missed, with an error in a change of 0.73 J/m² where at most 0.45 was allowed, and 73% of signs right where 80% were needed", "least_change_taken_as_resolved": "0.8 J/m²"}}, "failed": {"a work of adhesion's change between two substrates": "an error in a change of 0.68 J/m², against a bar of 0.45 and 0.60 for predicting no change"}}, "warnings": ["The film is perfectly ordered, and none of its elements is let gather at a face. Its contact angle is only formal."], "caution": "Some of these results are doubtful; see the notes after them.", "work_of_adhesion_J_per_m2": null, "work_to_part_J_per_m2": null, "work_to_part_before_sides_relax_J_per_m2": null, "work_to_part_by_PET_MAD_J_per_m2": null, "given_back_as_sides_relax_J_per_m2": null, "contact_angle_degrees": null, "metal_surface_energy_J_per_m2": 1.41, "ceramic_surface_energy_mean_of_both_faces_J_per_m2": 0.92, "first_layer_above_highest_ceramic_atom_angstrom": 1.1, "first_layer_to_nearest_ceramic_atom": {"Au–O": {"least_angstrom": 2.2, "mean_angstrom": 2.9, "film_atoms": 11, "film_atoms_near_the_least": 3, "near_means_within_angstrom": 0.35}, "Au–Si": {"least_angstrom": 2.42, "mean_angstrom": 3.06, "film_atoms": 11, "film_atoms_near_the_least": 4, "near_means_within_angstrom": 0.35}, "Cu–O": {"least_angstrom": 1.91, "mean_angstrom": 2.68, "film_atoms": 11, "film_atoms_near_the_least": 4, "near_means_within_angstrom": 0.35}, "Cu–Si": {"least_angstrom": 2.36, "mean_angstrom": 3.11, "film_atoms": 11, "film_atoms_near_the_least": 2, "near_means_within_angstrom": 0.35}}, "in_the_top_angstrom_of_a_cell_of_the_bare_face": "2 O and 1 Si, for the reconstruction under the film", "area_angstrom2": 143.9, "film_principal_strains": [0.0302, -0.0163], "angle_as_laid_between_film_shortest_in_plane_bond_and_face_shortest_repeat_degrees": 14.0, "k_mesh": [3, 2, 1], "electron_barrier_with_HSE06_edges_eV": 3.76, "ceramic_HSE06_gap_on_its_mesh_eV": 7.63, "barrier_range_over_the_middle_atoms_eV": 0.35, "barrier_definition": "The bulk's HSE06 conduction edge, lined up on the electrostatic potential at the slab's middle atoms, less the slab's r²SCAN+rVV10 Fermi level. The range is the span of those atoms' line-ups. That span is between single sites of a thin, relaxed slab, and isn't the mean's error. In 173 test designs the innermost atoms alone moved the mean by at most about 0.25 eV.", "bulk_HSE06_and_r2SCAN_edges_seconds_on_16_CPUs": 22, "crystals": ["SiO₂ is indexed in P41212, with a = 4.897 Å, c = 6.746 Å, as DFT relaxed it. It started from the Crystallography Open Database's entry 9009686, which PET-MAD relaxed first.", "CuAu is indexed in P4/mmm, with a = 2.845 Å, c = 3.533 Å, as DFT relaxed it. It started from the Crystallography Open Database's entry 9004223, which PET-MAD relaxed first."], "structure_relaxed_by_PET_MAD": {"cell_angstrom": [[9.794, 0.0, 0.0], [0.0, 14.691, 0.0], [0.0, 0.0, 32.282]], "elements": ["O", "O", "O", "O", "O", "O", "Si", "Si", "Si", "Si", "Si", "Si", "O", "O", "O", "O", "O", "O", "O", "O", "O", "O", "O", "O", "Si", "Si", "Si", "Si", "Si", "Si", "O", "O", "O", "O", "O", "O", "O", "O", "O", "O", "O", "O", "Si", "Si", "Si", "Si", "Si", "Si", "O", "O", "O", "O", "O", "O", "O", "O", "O", "O", "O", "O", "Si", "Si", "Si", "Si", "Si", "Si", "O", "O", "O", "O", "O", "O", "O", "O", "O", "O", "O", "O", "Si", "Si", "Si", "Si", "Si", "Si", "O", "O", "O", "O", "O", "O", "O", "O", "O", "O", "O", "O", "Si", "Si", "Si", "Si", "Si", "Si", "O", "O", "O", "O", "O", "O", "O", "O", "O", "O", "O", "O", "Si", "Si", "Si", "Si", "Si", "Si", "O", "O", "O", "O", "O", "O", "O", "O", "O", "O", "O", "O", "Si", "Si", "Si", "Si", "Si", "Si", "O", "O", "O", "O", "O", "O", "Cu", "Cu", "Cu", "Cu", "Cu", "Cu", "Cu", "Cu", "Cu", "Cu", "Cu", "Au", "Au", "Au", "Au", "Au", "Au", "Au", "Au", "Au", "Au", "Au", "Cu", "Cu", "Cu", "Cu", "Cu", "Cu", "Cu", "Cu", "Cu", "Cu", "Cu", "Au", "Au", "Au", "Au", "Au", "Au", "Au", "Au", "Au", "Au", "Au", "Cu", "Cu", "Cu", "Cu", "Cu", "Cu", "Cu", "Cu", "Cu", "Cu", "Cu", "Au", "Au", "Au", "Au", "Au", "Au", "Au", "Au", "Au", "Au", "Au", "Cu", "Cu", "Cu", "Cu", "Cu", "Cu", "Cu", "Cu", "Cu", "Cu", "Cu", "Au", "Au", "Au", "Au", "Au", "Au", "Au", "Au", "Au", "Au", "Au"], "positions_angstrom": [[1.147, 1.602, 5.5], [1.147, 6.499, 5.5], [1.147, 11.396, 5.5], [6.044, 1.602, 5.5], [6.044, 6.499, 5.5], [6.044, 11.396, 5.5], [1.541, 2.886, 6.191], [1.541, 7.783, 6.191], [1.541, 12.68, 6.191], [6.438, 2.886, 6.191], [6.438, 7.783, 6.191], [6.438, 12.68, 6.191], [3.012, 3.51, 6.319], [3.012, 8.407, 6.319], [3.012, 13.304, 6.319], [7.909, 3.51, 6.319], [7.909, 8.407, 6.319], [7.909, 13.304, 6.319], [0.602, 3.776, 7.143], [0.602, 8.673, 7.143], [0.602, 13.57, 7.143], [5.498, 3.776, 7.143], [5.498, 8.673, 7.143], [5.498, 13.57, 7.143], [3.949, 3.969, 7.555], [3.949, 8.866, 7.555], [3.949, 13.763, 7.555], [8.846, 3.969, 7.555], [8.846, 8.866, 7.555], [8.846, 13.763, 7.555], [3.718, 0.605, 7.981], [3.718, 5.502, 7.981], [3.718, 10.399, 7.981], [8.615, 0.605, 7.981], [8.615, 5.502, 7.981], [8.615, 10.399, 7.981], [3.603, 3.058, 8.854], [3.603, 7.955, 8.854], [3.603, 12.852, 8.854], [8.5, 3.058, 8.854], [8.5, 7.955, 8.854], [8.5, 12.852, 8.854], [3.369, 1.516, 9.265], [3.369, 6.412, 9.265], [3.369, 11.31, 9.265], [8.266, 1.516, 9.265], [8.266, 6.412, 9.265], [8.266, 11.31, 9.265], [1.819, 1.313, 9.672], [1.819, 6.21, 9.672], [1.819, 11.106, 9.672], [6.716, 1.313, 9.672], [6.716, 6.21, 9.672], [6.716, 11.106, 9.672], [4.269, 1.137, 10.552], [4.269, 6.034, 10.552], [4.269, 10.931, 10.552], [9.166, 1.137, 10.552], [9.166, 6.034, 10.552], [9.166, 10.931, 10.552], [0.919, 0.921, 10.955], [0.919, 5.818, 10.955], [0.919, 10.715, 10.955], [5.816, 0.921, 10.955], [5.816, 5.818, 10.955], [5.816, 10.715, 10.955], [1.147, 4.272, 11.356], [1.147, 9.169, 11.356], [1.147, 14.066, 11.356], [6.044, 4.272, 11.356], [6.044, 9.169, 11.356], [6.044, 14.066, 11.356], [1.365, 1.841, 12.216], [1.215, 6.716, 12.262], [1.244, 11.626, 12.251], [6.242, 1.825, 12.226], [6.117, 6.725, 12.254], [6.195, 11.613, 12.233], [1.549, 3.387, 12.663], [1.442, 8.263, 12.655], [1.484, 13.17, 12.657], [6.452, 3.376, 12.626], [6.34, 8.267, 12.676], [6.404, 13.154, 12.654], [3.049, 3.716, 13.189], [2.994, 8.426, 13.039], [3.027, 13.343, 13.086], [7.988, 3.722, 12.978], [7.866, 8.38, 13.18], [7.93, 13.355, 13.134], [0.598, 3.672, 13.938], [0.533, 8.703, 13.918], [0.583, 13.62, 13.92], [5.56, 3.698, 13.922], [5.399, 8.707, 13.922], [5.478, 13.464, 13.938], [4.061, 3.965, 14.437], [3.844, 8.855, 14.331], [3.943, 13.684, 14.367], [8.86, 3.988, 14.309], [8.794, 8.804, 14.427], [8.844, 13.729, 14.415], [3.772, 0.543, 14.768], [4.034, 5.478, 15.007], [3.46, 10.378, 14.719], [8.47, 0.532, 14.891], [8.776, 5.505, 14.852], [8.394, 10.318, 14.83], [3.745, 2.988, 15.684], [3.48, 7.947, 15.61], [3.548, 12.788, 15.661], [8.304, 3.063, 15.496], [8.625, 7.894, 15.758], [8.652, 12.756, 15.69], [3.446, 1.45, 16.051], [3.542, 6.456, 16.197], [3.253, 11.254, 16.057], [8.154, 1.577, 16.073], [8.48, 6.352, 16.195], [8.227, 11.269, 16.123], [1.879, 1.305, 16.409], [2.106, 5.935, 16.692], [1.77, 11.142, 16.702], [6.674, 1.441, 16.68], [6.971, 6.076, 16.7], [6.705, 11.368, 16.672], [4.274, 0.949, 17.36], [4.535, 6.496, 17.493], [4.25, 10.689, 17.197], [9.223, 1.417, 17.284], [9.446, 5.921, 17.443], [9.131, 10.645, 17.318], [0.912, 2.043, 17.461], [1.098, 5.185, 17.696], [0.861, 10.2, 17.668], [5.812, 0.774, 17.876], [5.933, 5.742, 17.879], [5.774, 10.551, 17.709], [0.924, 3.646, 17.203], [1.275, 8.688, 17.806], [1.353, 16.455, 18.987], [5.684, 4.207, 18.239], [6.309, 9.097, 18.004], [6.292, 13.982, 18.21], [15.765, 16.414, 20.048], [11.376, 14.928, 20.179], [16.699, 28.29, 19.998], [14.873, 19.114, 20.092], [10.376, 17.801, 20.235], [13.999, 21.706, 20.055], [19.337, 20.482, 20.086], [13.155, 24.51, 20.161], [18.536, 23.159, 20.201], [12.338, 27.084, 20.186], [17.647, 25.718, 20.155], [17.546, 18.405, 20.133], [13.253, 17.122, 20.151], [18.262, 15.703, 20.162], [16.713, 21.105, 20.029], [12.069, 19.793, 19.892], [15.748, 23.666, 20.204], [11.322, 22.516, 19.979], [14.989, 26.348, 19.907], [10.53, 25.232, 20.079], [13.966, 29.054, 20.175], [19.297, 27.765, 20.114], [17.524, 16.938, 22.345], [13.07, 15.585, 22.337], [18.41, 28.928, 22.328], [16.606, 19.606, 22.339], [12.15, 18.272, 22.283], [15.704, 22.24, 22.35], [11.264, 20.987, 22.226], [14.844, 24.929, 22.32], [10.389, 23.581, 22.287], [13.992, 27.547, 22.3], [19.287, 26.255, 22.346], [14.872, 17.586, 22.358], [10.384, 16.234, 22.375], [15.758, 14.906, 22.347], [13.9, 20.227, 22.263], [19.308, 18.951, 22.355], [13.061, 22.908, 22.284], [18.374, 21.586, 22.335], [12.17, 25.581, 22.4], [17.508, 24.268, 22.369], [11.292, 28.257, 22.364], [16.625, 26.949, 22.313], [14.86, 16.107, 24.566], [10.408, 14.771, 24.566], [15.75, 28.126, 24.566], [13.97, 18.778, 24.566], [19.312, 17.442, 24.566], [13.079, 21.449, 24.566], [18.421, 20.113, 24.566], [12.189, 24.12, 24.566], [17.531, 22.784, 24.566], [11.299, 26.791, 24.566], [16.641, 25.456, 24.566], [16.641, 18.11, 24.566], [12.189, 16.775, 24.566], [17.531, 15.439, 24.566], [15.75, 20.781, 24.566], [11.299, 19.446, 24.566], [14.86, 23.452, 24.566], [10.408, 22.117, 24.566], [13.97, 26.123, 24.566], [19.312, 24.788, 24.566], [13.079, 28.794, 24.566], [18.421, 27.459, 24.566], [16.612, 16.632, 26.782], [12.16, 15.297, 26.782], [17.502, 28.652, 26.782], [15.721, 19.303, 26.782], [11.269, 17.968, 26.782], [14.831, 21.974, 26.782], [10.379, 20.639, 26.782], [13.94, 24.645, 26.782], [19.282, 23.31, 26.782], [13.05, 27.316, 26.782], [18.392, 25.981, 26.782], [13.94, 17.3, 26.782], [19.282, 15.964, 26.782], [14.831, 14.629, 26.782], [13.05, 19.971, 26.782], [18.392, 18.636, 26.782], [12.16, 22.642, 26.782], [17.502, 21.307, 26.782], [11.269, 25.313, 26.782], [16.612, 23.978, 26.782], [10.379, 27.984, 26.782], [15.721, 26.649, 26.782]]}, "structure_relaxed_by_DFT": {"cell_angstrom": [[9.794, 0.0, 0.0], [0.0, 14.691, 0.0], [0.0, 0.0, 32.282]], "elements": ["O", "O", "O", "O", "O", "O", "Si", "Si", "Si", "Si", "Si", "Si", "O", "O", "O", "O", "O", "O", "O", "O", "O", "O", "O", "O", "Si", "Si", "Si", "Si", "Si", "Si", "O", "O", "O", "O", "O", "O", "O", "O", "O", "O", "O", "O", "Si", "Si", "Si", "Si", "Si", "Si", "O", "O", "O", "O", "O", "O", "O", "O", "O", "O", "O", "O", "Si", "Si", "Si", "Si", "Si", "Si", "O", "O", "O", "O", "O", "O", "O", "O", "O", "O", "O", "O", "Si", "Si", "Si", "Si", "Si", "Si", "O", "O", "O", "O", "O", "O", "O", "O", "O", "O", "O", "O", "Si", "Si", "Si", "Si", "Si", "Si", "O", "O", "O", "O", "O", "O", "O", "O", "O", "O", "O", "O", "Si", "Si", "Si", "Si", "Si", "Si", "O", "O", "O", "O", "O", "O", "O", "O", "O", "O", "O", "O", "Si", "Si", "Si", "Si", "Si", "Si", "O", "O", "O", "O", "O", "O", "Cu", "Cu", "Cu", "Cu", "Cu", "Cu", "Cu", "Cu", "Cu", "Cu", "Cu", "Au", "Au", "Au", "Au", "Au", "Au", "Au", "Au", "Au", "Au", "Au", "Cu", "Cu", "Cu", "Cu", "Cu", "Cu", "Cu", "Cu", "Cu", "Cu", "Cu", "Au", "Au", "Au", "Au", "Au", "Au", "Au", "Au", "Au", "Au", "Au", "Cu", "Cu", "Cu", "Cu", "Cu", "Cu", "Cu", "Cu", "Cu", "Cu", "Cu", "Au", "Au", "Au", "Au", "Au", "Au", "Au", "Au", "Au", "Au", "Au", "Cu", "Cu", "Cu", "Cu", "Cu", "Cu", "Cu", "Cu", "Cu", "Cu", "Cu", "Au", "Au", "Au", "Au", "Au", "Au", "Au", "Au", "Au", "Au", "Au"], "positions_angstrom": [[1.147, 1.602, 5.5], [1.147, 6.499, 5.5], [1.147, 11.396, 5.5], [6.044, 1.602, 5.5], [6.044, 6.499, 5.5], [6.044, 11.396, 5.5], [1.541, 2.886, 6.191], [1.541, 7.783, 6.191], [1.541, 12.68, 6.191], [6.438, 2.886, 6.191], [6.438, 7.783, 6.191], [6.438, 12.68, 6.191], [3.012, 3.51, 6.319], [3.012, 8.407, 6.319], [3.012, 13.304, 6.319], [7.909, 3.51, 6.319], [7.909, 8.407, 6.319], [7.909, 13.304, 6.319], [0.602, 3.776, 7.143], [0.602, 8.673, 7.143], [0.602, 13.57, 7.143], [5.498, 3.776, 7.143], [5.498, 8.673, 7.143], [5.498, 13.57, 7.143], [3.949, 3.969, 7.555], [3.949, 8.866, 7.555], [3.949, 13.763, 7.555], [8.846, 3.969, 7.555], [8.846, 8.866, 7.555], [8.846, 13.763, 7.555], [3.718, 0.605, 7.981], [3.718, 5.502, 7.981], [3.718, 10.399, 7.981], [8.615, 0.605, 7.981], [8.615, 5.502, 7.981], [8.615, 10.399, 7.981], [3.603, 3.058, 8.854], [3.603, 7.955, 8.854], [3.603, 12.852, 8.854], [8.5, 3.058, 8.854], [8.5, 7.955, 8.854], [8.5, 12.852, 8.854], [3.369, 1.516, 9.265], [3.369, 6.412, 9.265], [3.369, 11.31, 9.265], [8.266, 1.516, 9.265], [8.266, 6.412, 9.265], [8.266, 11.31, 9.265], [1.819, 1.313, 9.672], [1.819, 6.21, 9.672], [1.819, 11.106, 9.672], [6.716, 1.313, 9.672], [6.716, 6.21, 9.672], [6.716, 11.106, 9.672], [4.269, 1.137, 10.552], [4.269, 6.034, 10.552], [4.269, 10.931, 10.552], [9.166, 1.137, 10.552], [9.166, 6.034, 10.552], [9.166, 10.931, 10.552], [0.919, 0.921, 10.955], [0.919, 5.818, 10.955], [0.919, 10.715, 10.955], [5.816, 0.921, 10.955], [5.816, 5.818, 10.955], [5.816, 10.715, 10.955], [1.147, 4.272, 11.356], [1.147, 9.169, 11.356], [1.147, 14.066, 11.356], [6.044, 4.272, 11.356], [6.044, 9.169, 11.356], [6.044, 14.066, 11.356], [1.379, 1.84, 12.21], [1.215, 6.718, 12.259], [1.253, 11.626, 12.246], [6.254, 1.826, 12.22], [6.116, 6.726, 12.253], [6.205, 11.616, 12.228], [1.569, 3.387, 12.657], [1.446, 8.264, 12.659], [1.5, 13.169, 12.654], [6.468, 3.376, 12.624], [6.346, 8.267, 12.675], [6.415, 13.156, 12.657], [3.076, 3.724, 13.151], [3.002, 8.418, 13.036], [3.05, 13.342, 13.059], [8.009, 3.717, 12.964], [7.879, 8.374, 13.157], [7.946, 13.366, 13.119], [0.623, 3.669, 13.931], [0.536, 8.706, 13.92], [0.606, 13.621, 13.917], [5.58, 3.698, 13.92], [5.41, 8.716, 13.917], [5.49, 13.466, 13.941], [4.074, 3.979, 14.416], [3.851, 8.862, 14.329], [3.948, 13.688, 14.356], [8.883, 3.99, 14.297], [8.79, 8.802, 14.421], [8.862, 13.733, 14.405], [3.773, 0.553, 14.733], [4.052, 5.498, 14.963], [3.458, 10.386, 14.692], [8.511, 0.544, 14.874], [8.809, 5.511, 14.821], [8.379, 10.316, 14.807], [3.727, 3.003, 15.649], [3.5, 7.954, 15.607], [3.527, 12.793, 15.638], [8.326, 3.068, 15.482], [8.601, 7.885, 15.739], [8.66, 12.753, 15.664], [3.448, 1.461, 16.021], [3.583, 6.457, 16.184], [3.244, 11.254, 16.044], [8.173, 1.581, 16.062], [8.496, 6.336, 16.18], [8.214, 11.269, 16.106], [1.879, 1.306, 16.375], [2.15, 5.929, 16.668], [1.76, 11.125, 16.675], [6.689, 1.43, 16.637], [7.004, 5.998, 16.676], [6.695, 11.391, 16.642], [4.28, 0.99, 17.322], [4.587, 6.475, 17.464], [4.249, 10.705, 17.17], [9.237, 1.43, 17.278], [9.491, 5.933, 17.409], [9.122, 10.652, 17.292], [0.93, 2.055, 17.436], [1.136, 5.187, 17.675], [0.848, 10.204, 17.672], [5.818, 0.813, 17.866], [5.972, 5.697, 17.881], [5.766, 10.61, 17.723], [0.94, 3.653, 17.162], [1.244, 8.677, 17.777], [1.396, 16.483, 18.958], [5.668, 4.16, 18.201], [6.317, 9.148, 17.992], [6.258, 14.002, 18.178], [15.774, 16.468, 20.013], [11.409, 14.92, 20.112], [16.754, 28.275, 19.908], [14.85, 19.124, 20.036], [10.363, 17.828, 20.186], [14.005, 21.724, 20.0], [19.331, 20.502, 20.043], [13.165, 24.53, 20.117], [18.552, 23.171, 20.146], [12.363, 27.11, 20.137], [17.675, 25.747, 20.104], [17.566, 18.421, 20.063], [13.218, 17.14, 20.107], [18.279, 15.722, 20.142], [16.717, 21.108, 19.995], [12.067, 19.812, 19.864], [15.759, 23.681, 20.155], [11.34, 22.539, 19.931], [14.993, 26.376, 19.903], [10.541, 25.246, 20.062], [14.006, 29.087, 20.131], [19.331, 27.799, 20.067], [17.531, 16.981, 22.293], [13.091, 15.6, 22.281], [18.44, 28.921, 22.277], [16.614, 19.628, 22.274], [12.144, 18.282, 22.23], [15.729, 22.25, 22.286], [11.263, 21.02, 22.176], [14.862, 24.944, 22.263], [10.407, 23.592, 22.232], [14.005, 27.554, 22.242], [19.308, 26.267, 22.289], [14.87, 17.612, 22.278], [10.396, 16.246, 22.283], [15.78, 14.932, 22.263], [13.887, 20.238, 22.202], [19.302, 18.969, 22.295], [13.082, 22.924, 22.215], [18.385, 21.61, 22.265], [12.178, 25.588, 22.331], [17.525, 24.288, 22.296], [11.314, 28.272, 22.298], [16.632, 26.967, 22.247], [14.826, 16.096, 24.467], [10.374, 14.76, 24.467], [15.716, 28.115, 24.467], [13.935, 18.767, 24.467], [19.277, 17.431, 24.467], [13.045, 21.438, 24.467], [18.387, 20.102, 24.467], [12.154, 24.109, 24.467], [17.497, 22.773, 24.467], [11.264, 26.78, 24.467], [16.606, 25.444, 24.467], [16.606, 18.099, 24.467], [12.154, 16.764, 24.467], [17.496, 15.428, 24.467], [15.716, 20.77, 24.467], [11.264, 19.434, 24.467], [14.826, 23.441, 24.467], [10.374, 22.106, 24.467], [13.935, 26.112, 24.467], [19.277, 24.777, 24.467], [13.045, 28.783, 24.467], [18.387, 27.448, 24.467], [16.577, 16.621, 26.683], [12.125, 15.286, 26.683], [17.467, 28.641, 26.683], [15.687, 19.292, 26.683], [11.235, 17.957, 26.683], [14.796, 21.963, 26.683], [10.344, 20.628, 26.683], [13.906, 24.634, 26.683], [19.248, 23.299, 26.683], [13.016, 27.305, 26.683], [18.358, 25.97, 26.683], [13.906, 17.289, 26.683], [19.248, 15.953, 26.683], [14.796, 14.618, 26.683], [13.016, 19.96, 26.683], [18.358, 18.624, 26.683], [12.125, 22.631, 26.683], [17.467, 21.296, 26.683], [11.235, 25.302, 26.683], [16.577, 23.967, 26.683], [10.344, 27.973, 26.683], [15.687, 26.638, 26.683]]}, "notes_on_the_results": {"warnings": ["The film wasn't laid on the reconstruction whose surface energy is given, but on a costlier one. On the lower one its height, its structure and any barrier could differ a good deal."], "why_null": "Values of work_of_adhesion_J_per_m2, work_to_part_J_per_m2, work_to_part_before_sides_relax_J_per_m2, work_to_part_by_PET_MAD_J_per_m2, given_back_as_sides_relax_J_per_m2 and contact_angle_degrees that aren't known to be sound are left out."}, "run_times": ["search of a film's placings with PET-MAD (232 atoms): 453 s on 16 vCPUs (AMD EPYC).", "r²SCAN+rVV10 relaxation of a slab, 7 runs (88 to 232 atoms): 81 to 1,854 s each on 16 vCPUs (AMD EPYC, Intel Xeon).", "r²SCAN+rVV10 levels of a slab (232 atoms): 317 s on 16 vCPUs (Intel Xeon)."]}